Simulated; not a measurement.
{"formula": "Li4NiFeO6", "space_group": "C2", "property": "Bader charges", "method": {"name": "r²SCAN+U (U = 2.4 eV on Ni and 2.5 eV on Fe), with Bader's analysis of the density", "program": "our DFT code", "known_error": "In our tests on over 100 crystals, our DFT code's and VASP's mean charges of an element differed by 0.01 e in the median, and by about 0.3 e at most, in perchlorates, where our DFT code's match a calculation with all the electrons."}, "notes": ["A Bader charge is not an oxidation state: in a salt it's usually smaller, and in an alloy it also counts how the atoms share the space.", "Our own script averages the atoms' charges, and gives any maximum of the density on a bond between two like atoms of a non-metal or metalloid to those atoms.", "The remaining notes are on the crystal's structure and ground state.", "In our tests on oxides, the gap in r²SCAN with a U missed measured ones by 0.5 eV on average, and was about as often too wide as too narrow.", "r²SCAN+U can choose the wrong magnetic order, or give one to a crystal that really has none."], "values": {"mean_charges_e": {"Li": 0.9, "Ni": 1.53, "Fe": 1.82, "O": -1.16}, "mean_basin_volumes_Å3": {"Li": 2.8, "Ni": 6.5, "Fe": 6.5, "O": 12.0}}, "structure": {"cell": {"a": 4.87, "b": 8.421, "c": 4.958, "beta": 109.47}, "sites": [["Li", "2a", 0, 0, 0], ["Li", "2a", 0, 0.3244, 0], ["Li", "2a", 0, 0.6658, 0], ["Li", "2b", 0, 0.1613, 0.5], ["Ni", "2b", 0, 0.8303, 0.5], ["Fe", "2b", 0, 0.4952, 0.5], ["O", "4c", 0.2174, 0.6633, 0.7249], ["O", "4c", 0.2482, 0.4824, 0.2756], ["O", "4c", 0.246, 0.8419, 0.2793]], "relaxed_in": "r²SCAN+U (U = 2.4 eV on Ni and 2.5 eV on Fe)", "starting_structure": "a calculated one from the Open Quantum Materials Database"}, "ground_state": {"method": "r²SCAN+U", "program": "our DFT code", "energy_above_hull_meV_per_atom": 14, "magnetic_order": "antiferromagnetic"}, "run_times": {"this_property": ["Our DFT code, r²SCAN+U single point with Bader charges (24 atoms, 256 k-points, spin-polarised): 2.5 min on 16 vCPUs (Intel Xeon)."]}}